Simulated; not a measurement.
{"title": "Co-reactant's ligand exchange, on α-cristobalite SiO₂(101) with 4.9 single silanols per nm²: first Hf(MeCp)₂Me(OMe) binds at O–H and loses Me as CH₄; and in this step H₂O replaces the grafted group's MeCp with OH, releasing MeCpH", "sort": "co-reactant's ligand exchange", "process": "Steps of this sort occur in a co-reactant's half-cycle of atomic layer deposition. These molecules and this surface are one of many combinations that were calculated for comparison, and need not be a working process.", "equation": "O–Hf(MeCp)₂(OMe)* + H₂O → O–Hf(MeCp)(OH)(OMe)* + MeCpH", "notation": "A star marks what is bound to the surface. The atoms before a grafted atom count the surface's hydrogens that its ligands have taken, and it may be bonded to more. MeCp is methylcyclopentadienyl, Me is methyl and OMe is methoxo.", "surface": "α-cristobalite SiO₂(101) with 4.9 single silanols per nm², carrying the product of O–H* + Hf(MeCp)₂Me(OMe) → O–Hf(MeCp)₂(OMe)* + CH₄. Its Hf atom is bonded to one O of the face's own", "molecules": ["Hf(MeCp)₂Me(OMe), methoxo(methyl)bis(methylcyclopentadienyl)hafnium", "H₂O, water", "MeCpH, 1-methylcyclopentadiene"], "series": [{"series": "on α-cristobalite SiO₂(101) with 4.9 single silanols per nm²: first M(MeCp)₂Me(OMe) binds at O–H and loses Me as CH₄; and in this step H₂O replaces the grafted group's MeCp with OH, releasing MeCpH", "what_changes": "the central atom M", "here": "Hf"}, {"series": "on α-cristobalite SiO₂(101) with 4.9 single silanols per nm²: first Hf(MeCp)₂Me(OMe) binds at O–H and loses Me as CH₄; and in this step H₂O replaces the grafted group's L with OH, releasing HL", "what_changes": "which ligand L reacts", "here": "MeCp"}], "method": {"slab": "The slab was cut from the bulk crystal, with two sheets of tetrahedra. Its lowest layers are held at the bulk's places, and their cut bonds are capped with H. Its top was annealed with the learned potential PET-MAD-S 1.6, and r²SCAN+rVV10 then chose among several forms. The cell has r²SCAN+rVV10's own lattice constants. For this record DFT relaxed all but the 40 held atoms of the slab's 143 (HfSi₃₂C₁₃H₃₂O₆₅), in a periodic cell of 12.86 by 12.86 Å at 99° (1.63 nm²) that is 27.5 Å high.", "dft": "Plane-wave PAW DFT in our DFT code, with a cutoff of 540 eV (around which the plane waves fade out), the Γ point alone, Gaussian smearing of 0.01 eV and a dipole correction. Each gas is one molecule in a box, at the same cutoff. Structures were converged on r²SCAN+rVV10's own forces, to 0.03 eV/Å unless a doubt says otherwise, by our optimiser, in which a learned potential only chooses the next point. Each energy is then a single point with a search for lower electronic states, magnetic ones included. The values in HSE06-D3(BJ), rev-vdW-DF2, RPBE and ωB97M-V are such single points on r²SCAN+rVV10's structures, and not those methods' own minima or saddles. RPBE has no dispersion term, so can put a state that dispersion binds, as it does a large adsorbed molecule, far too high.", "search": "Paths were searched with the potential PET-MAD (PET-MAD-S 1.6, learned from r²SCAN without spin), with D3(BJ) added. From 8 choices of reacting atoms it relaxed 213 poses with the bonds half made, tried to climb from 32 of them to saddles, and drove the bonds from 20 other starts, and found 26 paths, repeats included. The choices were of these sorts: at the grafted Hf, with the molecule's hydrogen going straight to the MeCp; at the grafted Hf, with the molecule's proton passed on by an OH bonded to one Si. A second learned potential made 153 further searches for saddles and relaxed 200 poses of the adsorbed gas. The path that is given began as the second potential's proposal. 6 of the lowest paths were then tried in DFT. The record gives one that runs downhill from the gas if there is one, and otherwise the lowest, preferring those without side reactions. Each saddle has a negative curvature in DFT, and was followed down on both sides. A lower path, or another reaction altogether, may exist. Any barrier between the gas and the path's start wasn't searched for in DFT.", "zero_point_terms": "They are harmonic, from the vibrations of 17 atoms at and around the reacting bonds, with all the others held. Each is for r²SCAN+rVV10's own states, and needn't suit a method whose value is between others.", "warnings": "The optimiser's points go through the program's interface for dynamics, which can warn of a trajectory's energy whenever the search jumps to an unrelated structure. A real change of electronic state at a given structure shows against its single point, and is then listed as a doubt."}, "known_errors": ["This sort of step missed our check against measurements. Against 4 measured apparent activation energies, of silanes with silica's OH and of water with Al–CH₃, with zero-point terms added, r²SCAN+rVV10 was off by 0.27 eV on average (31% of their mean size), and too low in 2. On the same structures the error was 0.26 eV (30%) in HSE06-D3(BJ), 0.28 eV (33%) in rev-vdW-DF2, 0.48 eV (56%) in RPBE. Of 5 differences over 0.3 eV between those cases, r²SCAN+rVV10 had the right sign in 3, and was off by 0.45 eV (55%) on average. One reference was measured in supercritical CO₂, and one is our slope through two measured rates. No barrier of a metal precursor, or on a nitride, was checked. As a rough test of energies, one molecule's ligand exchanges in r²SCAN+rVV10 released this share of a whole cycle's measured heat, which includes the film's condensation: 72% for Al₂O₃.", "In 97 random steps of this kind, searched with one potential, a second search with twice the tries found a path more than 0.1 eV lower, or one with no barrier, in 16, where barriers averaged 0.9 eV. Three slower ones hadn't ended, and neither search can find a mechanism that wasn't among its routes.", "On our structures, mostly of non-metals, VASP's single points repeated 133 of r²SCAN+rVV10's barriers to 0.008 eV on average (1% of their mean size), and 159 reaction energies to 0.012 eV (1%). A finer k-mesh moved such values by under 0.01 eV on average (under 1%), and by 0.17 eV at most.", "Energies are electronic ones, extrapolated to no smearing, with no zero-point, thermal or entropy terms and no spin–orbit coupling. They hold for this slab and coverage, and the slab's size wasn't varied for this case."], "doubts": ["Some of these results are doubtful; see the notes after them."], "reacting_bonds": {"site_and_mechanism": "at the grafted Hf, with the molecule's hydrogen going straight to the MeCp", "bonds_to_form": ["H145–C113", "Hf112–O144"], "bonds_to_break": ["O144–H145"], "bonds_free_to_break_or_stay": ["Hf112–C113", "Hf112–C114", "Hf112–C116", "Hf112–C117", "Hf112–C118"]}, "outcome": "Two saddles were found on the path.", "values": [{"quantity": "barrier", "definition": "The energy of saddle 2 less that of the adsorbed complex. It's the path's largest rise from a minimum to a later saddle. The path itself starts 0.59 eV above the latter, and no barrier between those two was calculated. In RPBE, another of the path's saddles or minima gives a larger value, which is the one given.", "eV": {"r²SCAN+rVV10": 1.17, "HSE06-D3(BJ)": 1.31, "rev-vdW-DF2": 1.13, "RPBE": 1.15, "ωB97M-V": 1.38}, "agreement": "The slab's 4 methods with dispersion span 0.25 eV, or 21% of r²SCAN+rVV10's value.", "zero_point_term_to_add_eV": {"r²SCAN+rVV10": -0.17}}, {"quantity": "saddle's energy from the gas", "definition": "The energy of saddle 2 less that of the reactants apart. It's negative where the saddle lies below the gas's level. In RPBE, another of the path's saddles or minima gives a larger value, which is the one given.", "eV": {"r²SCAN+rVV10": 0.41, "HSE06-D3(BJ)": 0.56, "rev-vdW-DF2": 0.43, "RPBE": 0.79, "ωB97M-V": 0.7}, "agreement": "The slab's 4 methods with dispersion agree on the sign, and span 0.29 eV, or 71% of r²SCAN+rVV10's value. RPBE, without dispersion, has the same sign as r²SCAN+rVV10.", "zero_point_term_to_add_eV": {"r²SCAN+rVV10": -0.05}}, {"quantity": "reverse barrier", "definition": "The energy of saddle 2 less that of the path's end. It's the largest such rise on the way back from the path's end. In RPBE, another of the path's saddles or minima gives a larger value, which is the one given.", "eV": {"r²SCAN+rVV10": 0.75, "HSE06-D3(BJ)": 0.93, "rev-vdW-DF2": 0.81, "RPBE": 1.35, "ωB97M-V": 0.91}, "agreement": "The slab's 4 methods with dispersion span 0.18 eV, or 24% of r²SCAN+rVV10's value.", "zero_point_term_to_add_eV": {"r²SCAN+rVV10": -0.08}}, {"quantity": "adsorption energy", "definition": "The energy of the adsorbed complex less that of the reactants apart. It's negative where the gas binds, before it reacts. Only places near the reacting sites were searched.", "eV": {"r²SCAN+rVV10": -0.76, "HSE06-D3(BJ)": -0.75, "rev-vdW-DF2": -0.7, "RPBE": -0.36, "ωB97M-V": -0.68}, "agreement": "The slab's 4 methods with dispersion agree on the sign, and span 0.08 eV, or 11% of r²SCAN+rVV10's value. RPBE, without dispersion, has the same sign as r²SCAN+rVV10.", "zero_point_term_to_add_eV": {"r²SCAN+rVV10": 0.12}}, {"quantity": "reaction energy", "definition": "The energy of the products apart less that of the reactants apart. It's negative where the step releases energy. The surface after was relaxed from this path's end, and may not be in its lowest form.", "eV": {"r²SCAN+rVV10": 0.35, "HSE06-D3(BJ)": 0.36, "rev-vdW-DF2": 0.23, "RPBE": -0.75, "ωB97M-V": 0.47}, "agreement": "The slab's 4 methods with dispersion agree on the sign, and span 0.24 eV, or 69% of r²SCAN+rVV10's value. RPBE, without dispersion, has the opposite sign to r²SCAN+rVV10.", "zero_point_term_to_add_eV": {"r²SCAN+rVV10": -0.02}}, {"quantity": "reaction energy to the lowest product found", "definition": "The same equation's energy, to the lowest product of a separate search over sites and conformers, which a learned potential proposed and DFT relaxed. No path to that product was calculated. This case's series take this value. Its route or site, before it relaxed: at the grafted Hf, with the molecule's proton passed on by an OH bonded to one Si. In it O97 is bonded to H145 and Si73; Hf112 is bonded to O105, O140, O144, C118, C113, C117, C116 and C114; O144 is bonded to H146 and Hf112; H145 is bonded to O97.", "eV": {"r²SCAN+rVV10": -0.07, "HSE06-D3(BJ)": -0.08, "rev-vdW-DF2": -0.2, "RPBE": -1.08, "ωB97M-V": 0.07}, "agreement": "The slab's 4 methods with dispersion disagree on the sign, and span 0.27 eV. RPBE, without dispersion, has the same sign as r²SCAN+rVV10."}, {"quantity": "reaction energy before anything leaves", "definition": "The energy of the path's end less that of the reactants apart.", "eV": {"r²SCAN+rVV10": -0.34, "HSE06-D3(BJ)": -0.36, "rev-vdW-DF2": -0.38, "RPBE": -0.56, "ωB97M-V": -0.21}, "agreement": "The slab's 4 methods with dispersion agree on the sign, and span 0.17 eV, or 50% of r²SCAN+rVV10's value. RPBE, without dispersion, has the same sign as r²SCAN+rVV10.", "zero_point_term_to_add_eV": {"r²SCAN+rVV10": 0.03}}, {"quantity": "desorption energy of what leaves", "definition": "The energy of the products apart less that of the path's end. It includes the surface's relaxation afterwards, and no barrier to it was searched for.", "eV": {"r²SCAN+rVV10": 0.68, "HSE06-D3(BJ)": 0.72, "rev-vdW-DF2": 0.61, "RPBE": -0.19, "ωB97M-V": 0.68}, "agreement": "The slab's 4 methods with dispersion agree on the sign, and span 0.11 eV, or 16% of r²SCAN+rVV10's value. RPBE, without dispersion, has the opposite sign to r²SCAN+rVV10.", "zero_point_term_to_add_eV": {"r²SCAN+rVV10": -0.05}}], "rate_constants": {"about": "log₁₀ of rates in s⁻¹ over one saddle at one site, by harmonic transition-state theory. Each takes its method's energies, and r²SCAN+rVV10's quantum vibrations of the atoms that the zero-point terms cover, with those under 50 cm⁻¹ raised to that. The spread is that of the methods with dispersion. It isn't the whole error, since tunnelling, other paths, anharmonic motion and the other atoms' entropy are left out. None is given where a barrier is too low for the theory, or from a molecule that the method binds by under 3kT. They haven't been checked against measurements, and aren't rates of growth or etching.", "tables": [{"of": "From the gas over saddle 2. It's for a free site and an ideal gas at 1 Torr, and holds while adsorbed molecules mostly desorb again. None is given where they would mostly fill the site. In RPBE another saddle or minimum gives a larger rise, so there the step is probably slower.", "rates": [{"celsius": 100, "log10_per_second": {"r²SCAN+rVV10": -2.4, "HSE06-D3(BJ)": -4.5, "rev-vdW-DF2": -2.7, "RPBE": -6.4, "ωB97M-V": -6.3}, "spread_in_decades": 3.9}, {"celsius": 200, "log10_per_second": {"r²SCAN+rVV10": -1.4, "HSE06-D3(BJ)": -3.1, "rev-vdW-DF2": -1.7, "RPBE": -4.6, "ωB97M-V": -4.5}, "spread_in_decades": 3.1}, {"celsius": 300, "log10_per_second": {"r²SCAN+rVV10": -0.7, "HSE06-D3(BJ)": -2.1, "rev-vdW-DF2": -1.0, "RPBE": -3.4, "ωB97M-V": -3.3}, "spread_in_decades": 2.6}, {"celsius": 400, "log10_per_second": {"r²SCAN+rVV10": -0.3, "HSE06-D3(BJ)": -1.4, "rev-vdW-DF2": -0.5, "RPBE": -2.5, "ωB97M-V": -2.4}, "spread_in_decades": 2.1}]}, {"of": "From the adsorbed complex over saddle 2. The molecule can desorb instead, so this doesn't rank gases by how readily they react. In RPBE another saddle or minimum gives a larger rise, so there the step is probably slower.", "rates": [{"celsius": 100, "log10_per_second": {"r²SCAN+rVV10": -0.7, "HSE06-D3(BJ)": -2.6, "rev-vdW-DF2": -0.2, "RPBE": 0.6, "ωB97M-V": -3.6}, "spread_in_decades": 3.4}, {"celsius": 200, "log10_per_second": {"r²SCAN+rVV10": 2.2, "HSE06-D3(BJ)": 0.7, "rev-vdW-DF2": 2.6, "RPBE": 3.2, "ωB97M-V": -0.1}, "spread_in_decades": 2.7}, {"celsius": 300, "log10_per_second": {"r²SCAN+rVV10": 4.1, "HSE06-D3(BJ)": 2.8, "rev-vdW-DF2": 4.4, "RPBE": 4.9, "ωB97M-V": 2.2}, "spread_in_decades": 2.2}, {"celsius": 400, "log10_per_second": {"r²SCAN+rVV10": 5.4, "HSE06-D3(BJ)": 4.3, "rev-vdW-DF2": 5.7, "RPBE": 6.1, "ωB97M-V": 3.8}, "spread_in_decades": 1.9}]}, {"of": "Backwards from the path's end over saddle 2. The molecule can desorb instead, so this doesn't rank gases by how readily they react. In RPBE another saddle or minimum gives a larger rise, so there the step is probably slower.", "rates": [{"celsius": 100, "log10_per_second": {"r²SCAN+rVV10": 2.6, "HSE06-D3(BJ)": 0.1, "rev-vdW-DF2": 1.7, "RPBE": null, "ωB97M-V": 0.4}, "spread_in_decades": 2.5}, {"celsius": 200, "log10_per_second": {"r²SCAN+rVV10": 4.5, "HSE06-D3(BJ)": 2.5, "rev-vdW-DF2": 3.8, "RPBE": null, "ωB97M-V": 2.7}, "spread_in_decades": 2.0}, {"celsius": 300, "log10_per_second": {"r²SCAN+rVV10": 5.7, "HSE06-D3(BJ)": 4.1, "rev-vdW-DF2": 5.1, "RPBE": null, "ωB97M-V": 4.2}, "spread_in_decades": 1.6}, {"celsius": 400, "log10_per_second": {"r²SCAN+rVV10": 6.5, "HSE06-D3(BJ)": 5.2, "rev-vdW-DF2": 6.0, "RPBE": null, "ωB97M-V": 5.3}, "spread_in_decades": 1.3}]}]}, "notes": ["Where two minima follow each other on the path, the saddle between them wasn't located. They can differ in conformation or in bonding."], "states": {"about": "All of these are r²SCAN+rVV10's, unless a key names another method. An atom's number is its place in the cell, and a bonded neighbour is any atom within about 1.3 times the sum of the covalent radii, which at a saddle can be a mere contact. Energies count from the surface before the step, with any arriving gas far away. An imaginary wavenumber is from DFT's curvature along a direction that the optimiser's model gave, so its size is a lower limit. Stiff vibrations are the harmonic ones above 1300 cm⁻¹, of the atoms around the reacting bonds alone. A slab's gap and edges are those of the whole thin slab at its k-points, surface states and underside included, so they aren't the material's own. Where a molecule has no bound empty level, its LUMO is a state of its box. The dipole is the whole cell's, and is positive where its positive end is on top.", "in_order": [{"state": "the surface before the step", "is": "a minimum", "lengths_Å": {"Hf112–C113": 2.53, "Hf112–C114": 2.6, "Hf112–C116": 2.54, "Hf112–C117": 2.5, "Hf112–C118": 2.5}, "bonded_neighbours_Å": {"Hf112": "O105 1.99, O140 2.03, 10 C at 2.49 to 2.60", "C113": "H119 1.08, C114 1.42, C118 1.42, Hf112 2.53", "C114": "C116 1.41, C113 1.42, C115 1.49, Hf112 2.60", "C116": "H123 1.08, C114 1.41, C117 1.42, Hf112 2.54", "C117": "H124 1.08, C118 1.41, C116 1.42, Hf112 2.50", "C118": "H125 1.08, C117 1.41, C113 1.42, Hf112 2.50"}, "bader_charges_e": {"Hf112": 2.39, "C113": -0.2, "C114": -0.1, "C116": -0.17, "C117": -0.16, "C118": -0.16}, "gap_eV": {"r²SCAN+rVV10": 4.05, "HSE06-D3(BJ)": 4.87}, "band_edges_from_the_vacuum_eV": {"r²SCAN+rVV10": {"highest_filled": -5.4, "lowest_empty": -1.35}, "HSE06-D3(BJ)": {"highest_filled": -5.83, "lowest_empty": -0.96}}, "dipole_e_Å": 0.65}, {"state": "the arriving gas", "is": "a molecule of H₂O", "lengths_Å": {"O144–H145": 0.96}, "stiff_vibrations_per_cm": [1642, 3811, 3913], "bonded_neighbours_Å": {"O144": "H145 0.96, H146 0.96", "H145": "O144 0.96"}, "bader_charges_e": {"O144": -1.13, "H145": 0.57}, "homo_lumo_gap_eV": {"r²SCAN+rVV10": 7.22, "HSE06-D3(BJ)": 7.97}}, {"state": "the adsorbed complex", "is": "a minimum off the path, the lowest that was found with the gas whole, which may lie at another site", "energy_eV": -0.76, "lengths_Å": {"O144–H145": 0.97, "O144–H110": 1.66, "H146–O99": 1.79}, "bonded_neighbours_Å": {"O99": "H103 0.97, Si75 1.64", "H110": "O107 0.99", "O144": "H145 0.97, H146 0.97", "H145": "O144 0.97", "H146": "O144 0.97"}, "bader_charges_e": {"O99": -1.45, "H110": 0.66, "O144": -1.22, "H145": 0.6, "H146": 0.62, "sum over the atoms from the gas": 0.01}, "gap_eV": {"r²SCAN+rVV10": 4.13, "HSE06-D3(BJ)": 4.96}, "dipole_e_Å": 0.67}, {"state": "the path's start", "is": "a minimum", "energy_eV": -0.17, "lengths_Å": {"H145–C113": 4.22, "Hf112–O144": 4.34, "O144–H145": 0.96, "Hf112–C113": 2.54, "Hf112–C114": 2.61, "Hf112–C116": 2.55, "Hf112–C117": 2.51, "Hf112–C118": 2.52}}, {"state": "saddle 1", "is": "a saddle", "energy_eV": 0.28, "lengths_Å": {"H145–C113": 2.15, "Hf112–O144": 2.57, "O144–H145": 0.97, "Hf112–C113": 3.07, "Hf112–C114": 2.94, "Hf112–C116": 2.54, "Hf112–C117": 2.45, "Hf112–C118": 2.77}, "angles_deg": {"O144–H145–C113": 127, "Hf112–C113–H145": 65, "H145–O144–Hf112": 101, "C113–Hf112–O144": 60, "C114–Hf112–O144": 65, "C116–Hf112–O144": 94, "C117–Hf112–O144": 107, "C118–Hf112–O144": 82}, "imaginary_wavenumber_per_cm": 74, "bonded_neighbours_Å": {"Hf112": "O105 2.00, O140 2.04, O144 2.57, 8 C at 2.45 to 2.77", "C113": "H119 1.09, C118 1.41, C114 1.41", "C114": "C113 1.41, C116 1.42, C115 1.50", "C116": "H123 1.08, C114 1.42, C117 1.43, Hf112 2.54", "C117": "H124 1.08, C118 1.41, C116 1.43, Hf112 2.45", "C118": "H125 1.08, C113 1.41, C117 1.41, Hf112 2.77", "O144": "H146 0.97, H145 0.97, Hf112 2.57", "H145": "O144 0.97"}, "bader_charges_e": {"Hf112": 2.45, "C113": -0.13, "C114": -0.09, "C116": -0.24, "C117": -0.22, "C118": -0.13, "O144": -1.19, "H145": 0.59}, "gap_eV": {"r²SCAN+rVV10": 3.89, "HSE06-D3(BJ)": 4.68}, "dipole_e_Å": 0.84}, {"state": "intermediate 1", "is": "a minimum", "energy_eV": -0.07, "lengths_Å": {"H145–C113": 1.94, "Hf112–O144": 2.3, "O144–H145": 0.99, "Hf112–C113": 3.88, "Hf112–C114": 3.7, "Hf112–C116": 2.84, "Hf112–C117": 2.42, "Hf112–C118": 3.23}}, {"state": "intermediate 2", "is": "a minimum", "energy_eV": -0.06, "lengths_Å": {"H145–C113": 1.94, "Hf112–O144": 2.3, "O144–H145": 0.99, "Hf112–C113": 3.9, "Hf112–C114": 3.73, "Hf112–C116": 2.87, "Hf112–C117": 2.42, "Hf112–C118": 3.23}}, {"state": "saddle 2", "is": "a saddle", "energy_eV": 0.41, "lengths_Å": {"H145–C113": 1.28, "Hf112–O144": 2.11, "O144–H145": 1.39, "Hf112–C113": 3.72, "Hf112–C114": 3.71, "Hf112–C116": 3.04, "Hf112–C117": 2.63, "Hf112–C118": 3.19}, "angles_deg": {"O144–H145–C113": 160, "Hf112–C113–H145": 43, "H145–O144–Hf112": 111, "C113–Hf112–O144": 44, "C114–Hf112–O144": 51, "C116–Hf112–O144": 72, "C117–Hf112–O144": 81, "C118–Hf112–O144": 63}, "imaginary_wavenumber_per_cm": 724, "bonded_neighbours_Å": {"Hf112": "O105 1.99, O140 2.01, O144 2.11, C126 2.47, C127 2.48, C129 2.50, C131 2.50, C130 2.51, C117 2.63", "C113": "H119 1.08, H145 1.28, C118 1.44, C114 1.46", "C114": "C116 1.38, C113 1.46, C115 1.49", "C116": "H123 1.08, C114 1.38, C117 1.45", "C117": "H124 1.08, C118 1.38, C116 1.45, Hf112 2.63", "C118": "H125 1.08, C117 1.38, C113 1.44", "O144": "H146 0.96, Hf112 2.11", "H145": "C113 1.28"}, "bader_charges_e": {"Hf112": 2.5, "C113": -0.19, "C114": -0.05, "C116": -0.13, "C117": -0.21, "C118": -0.06, "O144": -1.21, "H145": 0.38}, "gap_eV": {"r²SCAN+rVV10": 3.95, "HSE06-D3(BJ)": 4.74}, "dipole_e_Å": 0.75}, {"state": "the path's end", "is": "a minimum", "energy_eV": -0.34, "lengths_Å": {"H145–C113": 1.1, "Hf112–O144": 1.91, "O144–H145": 4.69, "Hf112–C113": 6.41, "Hf112–C114": 5.1, "Hf112–C116": 4.64, "Hf112–C117": 5.75, "Hf112–C118": 6.67}, "bonded_neighbours_Å": {"Hf112": "O144 1.91, O105 1.96, O140 1.99, C130 2.47, C129 2.48, C131 2.50, C126 2.52, C127 2.52", "C113": "H145 1.10, H119 1.10, C118 1.50, C114 1.50", "C114": "C116 1.36, C115 1.49, C113 1.50", "C116": "H123 1.08, C114 1.36, C117 1.46", "C117": "H124 1.08, C118 1.35, C116 1.46", "C118": "H125 1.08, C117 1.35, C113 1.50", "O144": "H146 0.96, Hf112 1.91", "H145": "C113 1.10"}, "bader_charges_e": {"Hf112": 2.55, "C113": 0.0, "C114": -0.08, "C116": -0.09, "C117": -0.06, "C118": -0.06, "O144": -1.27, "H145": 0.04}, "gap_eV": {"r²SCAN+rVV10": 3.99, "HSE06-D3(BJ)": 4.85}, "dipole_e_Å": 0.87}, {"state": "the surface after the step", "is": "a minimum", "lengths_Å": {"Hf112–O144": 1.93}, "stiff_vibrations_per_cm": [3934], "bonded_neighbours_Å": {"Hf112": "O144 1.93, O105 1.95, O140 1.99, C130 2.47, C129 2.47, C127 2.50, C131 2.50, C126 2.51", "O144": "H146 0.95, Hf112 1.93"}, "bader_charges_e": {"Hf112": 2.54, "O144": -1.25}, "gap_eV": {"r²SCAN+rVV10": 5.25, "HSE06-D3(BJ)": 5.81}, "band_edges_from_the_vacuum_eV": {"r²SCAN+rVV10": {"highest_filled": -6.08, "lowest_empty": -0.83}, "HSE06-D3(BJ)": {"highest_filled": -6.58, "lowest_empty": -0.77}}, "dipole_e_Å": 0.79}, {"state": "the leaving gas", "is": "a molecule of C₆H₈", "lengths_Å": {"H145–C113": 1.1}, "bonded_neighbours_Å": {"C113": "H145 1.10, H119 1.10, C118 1.50, C114 1.50", "C114": "C116 1.35, C115 1.49, C113 1.50", "C116": "H123 1.08, C114 1.35, C117 1.46", "C117": "H124 1.08, C118 1.35, C116 1.46", "C118": "H125 1.08, C117 1.35, C113 1.50", "H145": "C113 1.10"}, "bader_charges_e": {"C113": 0.01, "C114": -0.03, "C116": -0.04, "C117": -0.04, "C118": -0.05, "H145": 0.02}, "homo_lumo_gap_eV": {"r²SCAN+rVV10": 3.97, "HSE06-D3(BJ)": 4.78}}]}, "structures": {"about": "Positions in Å of the reacting groups and the atoms that hold them, with the vacuum along +z. The slab is periodic in its plane, so two bonded atoms may be printed a cell apart. The minima and saddles are r²SCAN+rVV10's.", "the path's start": "Hf112 4.40 12.50 16.16; C113 4.92 14.56 17.56; C114 4.22 15.09 16.45; C115 2.94 15.85 16.51; C116 4.99 14.82 15.29; C117 6.20 14.18 15.70; C118 6.16 14.03 17.09; H119 4.59 14.60 18.58; H120 2.74 16.36 15.57; H121 2.98 16.60 17.29; H122 2.08 15.20 16.69; H123 4.70 15.06 14.28; H124 6.99 13.84 15.04; H125 6.93 13.59 17.71; O144 2.32 14.28 19.52; H145 1.62 14.38 20.17; H146 2.16 14.99 18.89", "saddle 1": "Hf112 4.46 12.66 16.21; C113 5.48 15.33 17.32; C114 4.68 15.59 16.18; C115 3.51 16.52 16.12; C116 5.21 14.83 15.11; C117 6.34 14.10 15.60; C118 6.48 14.40 16.97; H119 5.36 15.80 18.29; H120 3.71 17.36 15.44; H121 3.30 16.95 17.11; H122 2.61 16.04 15.74; H123 4.85 14.85 14.09; H124 7.01 13.49 15.01; H125 7.24 14.02 17.63; O144 3.19 13.84 18.11; H145 3.87 14.45 18.44; H146 2.59 14.41 17.62", "saddle 2": "Hf112 4.31 12.38 16.24; C113 5.71 15.63 17.39; C114 5.10 16.01 16.13; C115 4.16 17.16 15.96; C116 5.40 15.03 15.21; C117 6.29 14.07 15.82; C118 6.55 14.48 17.12; H119 5.88 16.31 18.21; H120 4.64 18.11 16.18; H121 3.31 17.08 16.65; H122 3.75 17.20 14.95; H123 5.01 14.98 14.20; H124 6.82 13.28 15.30; H125 7.19 13.99 17.83; O144 3.73 13.90 17.58; H145 4.72 14.88 17.69; H146 2.96 14.39 17.28", "the path's end": "Hf112 4.10 12.00 16.12; C113 7.19 17.52 17.09; C114 6.22 16.62 16.38; C115 4.75 16.86 16.33; C116 6.94 15.65 15.76; C117 8.37 15.84 16.01; C118 8.53 16.93 16.79; H119 7.11 18.56 16.74; H120 4.53 17.83 15.87; H121 4.31 16.87 17.33; H122 4.25 16.08 15.75; H123 6.53 14.86 15.13; H124 9.15 15.20 15.61; H125 9.47 17.34 17.14; O144 4.84 13.64 16.76; H145 6.99 17.56 18.17; H146 5.54 14.19 17.09"}, "notes_on_the_results": {"doubts": ["The path's start lies 0.59 eV above the adsorbed complex. No path up to it was converged, so a higher saddle may lie there. Or a much easier way may start from that complex."]}, "run_times": ["search for the lowest product with the learned potential PET-MAD and D3(BJ), 2 runs (146 to 148 atoms): 984 to 1,068 s each on 16 vCPUs (AMD EPYC).", "first guesses at the step's saddles with the learned potential PET-MAD and D3(BJ), 2 runs (146 to 148 atoms): 516 to 776 s each on 16 vCPUs (AMD EPYC).", "relaxations with a learned potential, and not DFT, 3 runs (132 to 146 atoms): 22 to 46 s each on one shared H100.", "checks of the proposed structures with the learned potential PET-MAD and D3(BJ), 3 runs (146 to 148 atoms): 125 to 592 s each on 8 vCPUs (AMD EPYC).", "r²SCAN+rVV10 relaxation in our DFT code, with the learned potential PET-MAD choosing the steps, 16 runs (112 to 146 atoms): 32 to 335 s each on 16 vCPUs (AMD EPYC, AMD EPYC 9755, Intel Xeon).", "r²SCAN+rVV10 single point in our DFT code, with a search for lower electronic states, 22 runs (112 to 146 atoms): 43 to 432 s each on 16 vCPUs (AMD EPYC, Intel Xeon, Intel Xeon Platinum 8488C).", "r²SCAN+rVV10 relaxation of a molecule in our DFT code, with the learned potential PET-MAD choosing the steps (36 atoms): 151 s on 16 vCPUs (AMD EPYC).", "r²SCAN+rVV10 single point of a molecule in our DFT code, with a search for lower electronic states (36 atoms): 60 s on 16 vCPUs (AMD EPYC).", "search for the step's paths with the learned potential PET-MAD and D3(BJ) (146 atoms): 9,562 s on 16 vCPUs (AMD EPYC).", "searches for saddles and their ends with a learned potential, and not DFT, 3 runs (146 atoms): 26 to 180 s each on one shared H100.", "turning groups about their bonds, with no energies: 3 s on 4 vCPUs (AMD EPYC).", "r²SCAN+rVV10 relaxation of a molecule in our DFT code, with the learned potential PET-MAD choosing the steps, 3 runs (3 to 14 atoms): 12 to 122 s each on 8 vCPUs (AMD EPYC, Intel Xeon).", "r²SCAN+rVV10 single point of a molecule in our DFT code, with a search for lower electronic states, 3 runs (3 to 14 atoms): 15 to 118 s each on 8 vCPUs (AMD EPYC, Intel Xeon).", "r²SCAN+rVV10 search for saddles and their ends in our DFT code, with the learned potential PET-MAD choosing the steps, 3 runs (146 atoms): 1,349 to 6,448 s each on 16 vCPUs (AMD EPYC, Intel Xeon).", "rev-vdW-DF2 single point in our DFT code, with a search for lower electronic states, 2 runs (132 to 143 atoms): 66 to 125 s each on 16 vCPUs (AMD EPYC, Intel Xeon).", "RPBE single point in our DFT code, with a search for lower electronic states, 2 runs (132 to 143 atoms): 41 to 51 s each on 16 vCPUs (AMD EPYC).", "HSE06-D3(BJ) single point in our DFT code, with a search for lower electronic states (132 atoms): 201 s on 16 vCPUs (AMD EPYC).", "ωB97M-V single point in our DFT code, with a search for lower electronic states (132 atoms): 1,442 s on 16 vCPUs (Intel Xeon).", "rev-vdW-DF2 single point of a molecule in our DFT code, with a search for lower electronic states, 2 runs (3 to 14 atoms): 11 to 49 s each on 8 vCPUs (AMD EPYC, Intel Xeon).", "RPBE single point of a molecule in our DFT code, with a search for lower electronic states, 2 runs (3 to 14 atoms): 6 to 29 s each on 8 vCPUs (AMD EPYC, Intel Xeon).", "HSE06-D3(BJ) single point of a molecule in our DFT code, with a search for lower electronic states, 2 runs (3 to 14 atoms): 12 to 70 s each on 8 vCPUs (AMD EPYC, Intel Xeon).", "ωB97M-V single point of a molecule in our DFT code, with a search for lower electronic states, 2 runs (3 to 14 atoms): 34 to 199 s each on 8 vCPUs (AMD EPYC, Intel Xeon).", "HSE06-D3(BJ) single point in our DFT code, with a search for lower electronic states (143 atoms): 16 s on one H200.", "ωB97M-V single point in our DFT code, with a search for lower electronic states (143 atoms): 44 s on one H200.", "rev-vdW-DF2 single points on 5 structures in our DFT code, with a search for lower electronic states (146 atoms): 480 s on 16 vCPUs (Intel Xeon).", "RPBE single points on 5 structures in our DFT code, with a search for lower electronic states (146 atoms): 162 s on 16 vCPUs (AMD EPYC).", "HSE06-D3(BJ) single points on 5 structures in our DFT code, with a search for lower electronic states (146 atoms): 1,009 s on 16 vCPUs (AMD EPYC).", "a run of our DFT code that needed more memory (146 atoms): 1,510 s on 16 vCPUs (AMD EPYC).", "ωB97M-V single points on 5 structures in our DFT code, with a search for lower electronic states (146 atoms): 4,990 s on 32 vCPUs (AMD EPYC 9755).", "r²SCAN+rVV10 force constants by finite differences in our DFT code, 6 runs (132 to 146 atoms): 295 to 1,915 s each on 16 vCPUs (AMD EPYC, Intel Xeon).", "r²SCAN+rVV10 force constants by finite differences in our DFT code, 2 runs (3 to 14 atoms): 35 to 710 s each on 8 vCPUs (AMD EPYC, Intel Xeon)."]}